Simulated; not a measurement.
{"formula": "KHgIBr2", "space_group": "P2_1/m", "property": "spin–orbit splittings at the band edges", "method": {"name": "r²SCAN with spin–orbit coupling", "program": "dft", "known_error": "In our tests on 11 semiconductors with no atom heavier than tellurium, r²SCAN's split-off energies were typically 5% under the measured ones (in Carrier and Wei, arXiv:cond-mat/0403409), while its gaps are usually too narrow, and its spin splittings have had only one test against measurement (Sakano et al., arXiv:1205.3005)."}, "notes": ["The bands, and so the gap, were made self-consistent with spin–orbit coupling, with no atom moved.", "The crystal has an inversion, which with time reversal keeps every level twofold, so no band's spins are split.", "The remaining notes are on the crystal's structure and ground state.", "The gap of a halide in r²SCAN+rVV10 is typically 25 to 35% too narrow, by our tests."], "caution": "The crystal's structure or ground state is in some doubt; see the notes after the results.", "structure": {"cell": {"a": 8.137, "b": 6.087, "c": 7.304, "beta": 80.23}, "sites": [["K", "2e", 0.3827, 0.25, 0.2098], ["Hg", "2e", 0.0427, 0.25, 0.6976], ["I", "2e", 0.3733, 0.25, 0.703], ["Br", "2e", 0.7553, 0.25, 0.9102], ["Br", "2e", 0.9753, 0.25, 0.3423]], "relaxed_in": "r²SCAN+rVV10", "starting_structure": "a calculated one from the Alexandria database"}, "values": {"r²SCAN_gap_without_the_coupling_eV": 2.39, "r²SCAN_gap_with_the_coupling_eV": 2.29, "valence_top_at": "Γ", "conduction_bottom_at": "Γ", "valence_spin_splitting_meV": 0, "valence_spin_splitting_coefficient_α_eV_Å": 0, "conduction_spin_splitting_meV": 0, "conduction_spin_splitting_coefficient_α_eV_Å": 0}, "ground_state": {"method": "r²SCAN+rVV10", "program": "dft", "energy_above_hull_meV_per_atom": 40, "magnetic_order": "none"}, "notes_on_the_results": {"notes": ["Without the coupling, neither edge is a threefold level that lies clear of the other bands, so no split-off energy is given.", "The remaining notes are on the crystal's structure and ground state.", "The crystal's relaxation moved far from the starting structure."]}, "run_times": {"this_property": ["r²SCAN single point, 2 runs (10 atoms): 16 s (32 k-points) and 53 s (120 k-points) on 4 vCPUs (Intel Xeon).", "r²SCAN single point with band energies (10 atoms, 32 k-points, bands at 84 k-points): 9 s on 16 vCPUs (Intel Xeon).", "r²SCAN single point with band energies (10 atoms, 32 k-points, bands at 20 k-points): 18 s on 4 vCPUs (Intel Xeon).", "r²SCAN+SOC single point with band energies (10 atoms, 32 k-points, with a search for the band edges over many further k-points): 19 s on 16 vCPUs (Intel Xeon).", "Together these used 13 vCPU-minutes."]}}